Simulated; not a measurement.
{"material": "amorphous Fe₆₃Co₁₉B₁₈", "nominal_atomic_percent": {"B": 18.0, "Co": 19.0, "Fe": 63.0}, "how_its_cells_were_made": "The learned potential PET-OMat-S 1.0 cooled 4 melts of about 100 atoms (starting temperature 2600 to 2800 K) at 72 to 77 K/ps, with its pressure corrected to DFT's, to 45% of their starting temperature, and then to 300 K in a few ps. VASP, in r²SCAN at one k-point, with collinear spin from a ferromagnetic start, then relaxed each glass's atoms and volume at 0 K. So fast a quench leaves more disorder than a real glass has, and the composition may really crystallise or unmix.", "cell": "Number 3 of 4. One cell's values scatter about the glass's.", "atoms_in_the_cell": {"B": 18, "Co": 18, "Fe": 62}, "structure": {"method": "A learned potential's quench, relaxed in r²SCAN by VASP.", "cubic_cell_side_angstrom": 10.121, "positions_angstrom": {"B": [[1.12, 7.0, 0.02], [0.43, 9.84, 2.72], [0.11, 0.21, 8.88], [2.52, 4.08, 4.85], [2.53, 9.35, 5.27], [8.33, 5.41, 10.08], [3.56, 3.27, 6.21], [5.92, 9.94, 9.95], [2.88, 7.27, 0.07], [4.62, 7.16, 0.36], [0.85, 1.44, 2.11], [9.83, 6.18, 9.36], [7.85, 8.32, 7.97], [7.65, 2.73, 2.65], [5.96, 5.93, 7.91], [0.89, 4.01, 7.58], [3.92, 6.35, 3.31], [0.99, 5.04, 2.97]], "Co": [[2.52, 0.52, 8.48], [4.75, 4.23, 7.5], [6.25, 1.8, 9.64], [8.34, 7.47, 0.13], [0.31, 8.07, 1.61], [4.07, 5.99, 8.96], [4.78, 3.83, 9.9], [8.22, 5.62, 4.81], [0.31, 1.98, 7.81], [7.96, 7.84, 4.31], [5.29, 2.78, 1.84], [7.29, 3.88, 0.92], [8.61, 1.85, 9.28], [1.87, 8.45, 3.52], [2.89, 2.03, 2.09], [5.31, 0.2, 5.61], [5.99, 7.91, 8.76], [0.23, 5.9, 7.41]], "Fe": [[2.25, 6.05, 4.35], [5.92, 6.65, 3.96], [7.92, 9.69, 9.62], [9.1, 1.26, 3.26], [3.12, 1.12, 6.16], [2.69, 3.12, 8.33], [10.07, 6.8, 3.61], [2.26, 7.42, 8.15], [9.71, 4.01, 9.29], [5.65, 2.72, 5.74], [2.18, 6.42, 1.9], [1.83, 5.15, 9.4], [5.1, 5.57, 1.79], [6.58, 4.95, 6.17], [6.5, 7.81, 6.27], [6.27, 8.28, 1.12], [9.78, 0.18, 0.85], [8.93, 3.86, 6.95], [4.04, 7.93, 4.76], [9.97, 9.26, 4.67], [8.05, 3.06, 4.78], [7.72, 6.26, 2.16], [4.92, 0.3, 1.62], [1.55, 2.79, 6.0], [6.06, 9.09, 3.49], [4.37, 6.64, 6.69], [1.21, 1.73, 10.05], [9.92, 8.19, 8.57], [7.45, 1.94, 7.06], [6.24, 1.49, 3.66], [6.36, 10.01, 7.74], [9.35, 2.65, 1.29], [1.11, 9.8, 6.84], [8.43, 8.97, 2.4], [9.99, 5.64, 1.22], [0.38, 4.84, 5.26], [3.81, 1.66, 10.12], [8.05, 6.2, 8.06], [7.68, 0.03, 5.19], [4.04, 9.1, 9.69], [2.35, 9.97, 1.68], [1.39, 3.76, 1.3], [1.03, 3.03, 3.61], [2.49, 5.13, 6.76], [1.53, 7.6, 5.91], [6.35, 5.92, 9.99], [8.84, 10.05, 7.3], [9.08, 4.32, 3.01], [1.55, 9.06, 9.84], [3.81, 0.06, 3.73], [4.75, 1.75, 7.83], [4.03, 8.07, 2.16], [3.85, 8.99, 7.07], [1.56, 0.83, 4.16], [7.31, 0.99, 1.43], [9.13, 7.7, 6.3], [9.71, 1.55, 5.6], [4.42, 4.95, 4.91], [3.22, 4.35, 2.78], [6.32, 4.17, 3.51], [3.83, 2.46, 4.19], [7.0, 3.95, 8.6]]}}, "density": {"method": "The volume that VASP's r²SCAN gave after the learned potential's quench.", "known_error": "Against 31 measured amorphous metals it was 3% high on average, and its root-mean-square error in a change was 9%.", "g_per_cm3": 7.56}}